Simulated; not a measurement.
{"formula": "BiGa3(BO3)4", "space_group": "R32", "property": "spin–orbit splittings at the band edges", "method": {"name": "r²SCAN with spin–orbit coupling", "program": "dft", "known_error": "In our tests on 11 semiconductors with no atom heavier than tellurium, r²SCAN's split-off energies were typically 5% under the measured ones (in Carrier and Wei, arXiv:cond-mat/0403409), while its gaps are usually too narrow, and its spin splittings have had only one test against measurement (Sakano et al., arXiv:1205.3005)."}, "notes": ["The bands, and so the gap, were made self-consistent with spin–orbit coupling, with no atom moved.", "Coordinates of k are in the reciprocal axes of the conventional cell.", "The remaining notes are on the crystal's structure and ground state.", "With spin–orbit coupling a gap in r²SCAN is usually too narrow, so it needn't be nearer the real one than the gap without."], "values": {"r²SCAN_gap_without_the_coupling_eV": 4.58, "r²SCAN_gap_with_the_coupling_eV": 3.54, "valence_top_at": "near k = (0.01, 0.99, 0.13)", "conduction_bottom_at": "near k = (0, 0, 0.75)", "valence_spin_splitting_meV": 0, "conduction_spin_splitting_meV": 270}, "structure": {"cell": {"a": 9.512, "c": 7.479}, "sites": [["Bi", "3a", 0, 0, 0], ["Ga", "9d", 0.5529, 0, 0], ["B", "3b", 0, 0, 0.5], ["B", "9e", 0.4455, 0, 0.5], ["O", "9e", 0.5905, 0, 0.5], ["O", "9e", 0.8545, 0, 0.5], ["O", "18f", 0.0285, 0.2165, 0.1867]], "relaxed_in": "r²SCAN", "starting_structure": "a calculated one from the Alexandria database"}, "ground_state": {"method": "r²SCAN", "program": "dft", "energy_above_hull_meV_per_atom": 8, "magnetic_order": "none"}, "notes_on_the_results": {"notes": ["Without the coupling, the conduction edge at the zone-boundary point k = (0.5, 0.5, 0) has three levels within 959 meV. With it, the second pair of levels there lies 1.85 eV higher than the first, and the third 2.30 eV higher. The closest fit to one threefold level has a split-off energy of 1.93 eV. That doesn't count as a value, since levels so far apart may be unrelated, and fit by chance.", "Without the coupling, the valence edge isn't a threefold level that lies clear of the other bands, so it gets no split-off energy.", "Spins at the valence edge: the band's two branches lie within 1 meV of each other. The edge is a valley away from the k-points at which time reversal makes them meet, so it has no linear coefficient.", "Spins at the conduction edge: the band's two branches lie 267 meV apart, with their spins along [0 0 1]. The edge is a valley away from the k-points at which time reversal makes them meet, so it has no linear coefficient. Of such points the band comes nearest to the edge at the zone-boundary point k = (0.5, 0.5, 0), 50 meV higher, near which its branches part by 2αk, with α of 0.52 eV Å roughly along [0 0 1], 0.08 along [1 1 0], and next to nothing at right angles to both.", "The remaining notes are on the crystal's structure and ground state.", "Without spin–orbit coupling, a wide gap in r²SCAN of an oxide of Bi is typically within about 10% of the measured edge of absorption."]}, "run_times": {"this_property": ["r²SCAN+SOC single point with band energies (20 atoms, 54 k-points, with a search for the band edges over many further k-points): 35 s on 16 vCPUs (AMD EPYC)."]}}